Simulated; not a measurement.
{"formula": "MnPd6Zn5", "space_group": "Cmmm", "property": "orbital make-up of the electronic states", "method": {"name": "r²SCAN, with Löwdin's projections of the states", "program": "our DFT code", "known_error": "In our tests on 61 crystals, our DFT code and VASP agreed within 0.05 eV on a centre and 1 point on a share nine times in ten, but another choice of orbitals often changes a share by 10 to 60% of itself, and typically moves a centre by 0.1 eV, or by 0.3 for an early metal's d and 0.7 for a metal's p."}, "notes": ["Our DFT code projects the states on free atoms' orbitals, made orthogonal by Löwdin's method, and our own script averages over energy, so counts and shares are approximate.", "A shell's centre is the mean energy of the middle 80% of its filled states, over all its element's atoms, and its marks are the means around their 10% and 90% points. Its count includes its share of the bonds, so a formally empty shell has one too.", "In our tests against measurement (in arXiv:1505.05245 and arXiv:2007.11150), r²SCAN put the d states of Zn and Cd 1.6 to 3.2 eV too high.", "Energies are from the Fermi level, and states are counted down to −12 eV, or −17 for Zn 3d. A shell may have gaps between its marks, so its centre is a mean and needn't be a level. Weight in a distant band can pull a mark far out, and the centre too.", "Densities of states are of both spins, and are converged to about 5%, except beside narrow peaks and in dips. Those at the Fermi level are averaged over about 0.1 eV, so beside a steep edge they take in its tail.", "The remaining notes are on the crystal's structure and ground state.", "r²SCAN can give a metal moments that are too large, or that the real one lacks, and can choose the wrong order."], "caution": "Some of these results are doubtful; see the notes after them.", "structure": {"cell": {"a": 4.09, "b": 12.263, "c": 6.742}, "sites": [["Mn", "2a", 0, 0, 0], ["Pd", "4l", 0, 0.5, 0.255], ["Pd", "8n", 0, 0.168, 0.2521], ["Zn", "2d", 0, 0, 0.5], ["Zn", "4i", 0, 0.3347, 0], ["Zn", "4j", 0, 0.3341, 0.5]], "relaxed_in": "r²SCAN", "starting_structure": "a calculated one from the Alexandria database"}, "values": {"filled_shells": {"Mn 3d": {"electrons_per_atom": 5.5, "centre_eV": -3.36, "lower_mark_eV": -5.0, "upper_mark_eV": -1.6}, "Pd 4d": {"electrons_per_atom": 9.5, "centre_eV": -3.36, "lower_mark_eV": -5.5, "upper_mark_eV": -1.9}, "Zn 3d": {"electrons_per_atom": 10.0, "centre_eV": -7.48, "lower_mark_eV": -7.8, "upper_mark_eV": -6.7}}, "states_at_the_fermi_level_per_eV_per_atom": 0.2, "mean_states_per_eV_per_atom_in_ranges_from_the_fermi_level": {"−1.5 to 0 eV": 0.29, "−0.3 to 0 eV": 0.21, "0 to 0.3 eV": 0.2, "0 to 1.5 eV": 0.34}, "shares_at_the_fermi_level_percent": {"Pd 4d": 23, "Mn 3d": 7, "Zn 3d": 1, "the rest": 69}, "states_at_the_fermi_level_per_eV_per_atom_of_its_element": {"Mn 3d": 0.17, "Pd 4d": 0.091, "Zn 3d": 0.005}}, "ground_state": {"method": "r²SCAN", "program": "our DFT code", "energy_above_hull_meV_per_atom": 7, "magnetic_order": "antiferromagnetic"}, "notes_on_the_results": {"notes": ["Within 1.5 eV of the Fermi level the density of states, per eV and atom and averaged over about 0.1 eV, is highest (0.45) at the lower end of that range. Within 1.5 eV of the Fermi level it is lowest (0.19) at +0.05 eV.", "The rest of the states lies in shells that aren't named, such as most elements' outer s, or in no orbital, as between the atoms. At the Fermi level it is so large that the named shells are a poor description. Most metals' empty p shells aren't projected on, so their neighbours' counts and shares take in part of that weight."]}, "run_times": {"this_property": ["Our DFT code, r²SCAN single point with density of states (24 atoms, 243 k-points, 1,445-point k-mesh for the density of states, spin-polarised): 3.4 min on 16 vCPUs (AMD EPYC)."]}}